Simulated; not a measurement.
{"formula": "Fe5Ir3", "space_group": "Cmmm", "property": "magnetocrystalline anisotropy and orbital moments", "method": {"name": "r²SCAN with spin–orbit coupling, in the projected form, by second variation, summed by tetrahedra, without the spins' canting", "program": "dft", "known_error": "On 20 ferromagnetic metals in our tests, given their measured structures and orders, it had the measured easy direction for 16 and the anisotropy constant within a factor of two for 10, but another order can reverse its sign. r²SCAN has no unique form for spins that can tilt. On 60 random magnets with small cells, in the DFT code but with smearing, older PAW data and coarser k-meshes, the spin–orbit part in its multicollinear form, which we trust less, differed from the projected form's by a median of 21%, and had the other sign for 6."}, "notes": ["These values belong to the calculated collinear order, which may well not be the real one, and another order would have others.", "The anisotropy field is 2K/M, the magnetic hardness is √(K/μ₀M²), and the bound on the energy product is for a coercivity as large as that field.", "With so heavy an element, second variation can be a third off a self-consistent result.", "The anisotropy is for 0 K, and includes the dipolar energy. We haven't tested the orbital moments against measurements.", "An element's sites are numbered as they come in the structure.", "The remaining notes are on the crystal's structure and ground state.", "r²SCAN puts the magnetic metals Cr, Fe and Co too low in energy beside many of their compounds, so one that has been made can seem unstable, most of all where that element is among its competing phases.", "The magnetic orders were compared without spin–orbit coupling, which is strong on Ir, and can change which is lowest.", "r²SCAN can give a metal moments that are too large, or that the real one lacks, and can choose the wrong order."], "caution": "The crystal's structure or ground state is in some doubt; see the notes after the results.", "values": {"anisotropy_constant_MJ_per_m3": 2.84, "anisotropy_energy_meV_per_magnetic_atom": 0.38, "easy_axis": "c", "hard_axis": "b", "direction_is_clear_of_the_k_point_error": true, "anisotropy_field_T": 3.5, "magnetic_hardness_parameter": 0.93, "bound_on_the_energy_product_kJ_per_m3": 831, "spin_magnetisation_T": 2.04, "orbital_moments_μB": {"spins along c": {"Fe1": 0.067, "Fe2": 0.094, "Fe3": 0.11, "Ir1": 0.142, "Ir2": 0.12}, "spins along a": {"Fe1": 0.068, "Fe2": 0.105, "Fe3": 0.101, "Ir1": 0.124, "Ir2": 0.132}}}, "structure": {"cell": {"a": 5.947, "b": 8.428, "c": 4.215}, "sites": [["Fe", "2a", 0, 0, 0], ["Fe", "4e", 0.25, 0.25, 0], ["Fe", "4h", 0.2424, 0, 0.5], ["Ir", "2b", 0.5, 0, 0], ["Ir", "4j", 0, 0.251, 0.5]], "relaxed_in": "r²SCAN", "starting_structure": "a calculated one from the Alexandria database"}, "ground_state": {"method": "r²SCAN", "program": "dft", "energy_above_hull_meV_per_atom": 11, "magnetic_order": "ferromagnetic"}, "notes_on_the_results": {"notes": ["Spin–orbit coupling is added to the collinear state by second variation. In r²SCAN the spin moments within atomic spheres are Fe1 2.96, Fe2 3.28, Fe3 3.29, Ir1 0.98, Ir2 0.94 μB. The magnetic atoms are taken to be those of Fe1, Fe2 and Fe3.", "The easiest direction is c. Spins along a cost 0.375 meV per magnetic atom more, and along b, the hardest, 0.663. The barrier between the first two is K = 2.84 MJ/m³, to within about 0.16 from the k-points and how they are summed.", "In meV per magnetic atom, the energy along a less that along c is made of +0.361 from spin–orbit coupling in second variation with smearing, +0.012 from removing the smearing and +0.002 from the dipolar fields between the atoms (without a sample's shape). Half the change in each element's spin–orbit energy is Fe −0.024, Ir +0.417. That splits what two elements cause together equally between them, and would add up to the first part if second order were exact.", "Orbital moments are means over a site's atoms, projected on orthogonalised (Löwdin) atomic orbitals, in second variation, and positive where parallel to the atom's spin.", "The dipolar part is summed over the spin density of the run without spin–orbit coupling. It leaves out each atom's field on itself, taking an atom to be all the points that lie nearest to it.", "In its projected form, r²SCAN sees the spin density only along the direction that is being tested, so a tilt of the spins away from that direction has no exchange field. Symmetry lets the spins cant when they lie along some of these directions. The projected form leaves out the energy of that canting, which can exceed the whole anisotropy, and reverse its sign.", "The finest k-mesh has 11,907 points. The directions' energies are summed on it by tetrahedra, which have no smearing but converge more slowly with the k-mesh. The density, the spin and orbital moments and the elements' shares have a Gaussian smearing of 0.1 eV. The PAW data and the cutoff, of 627 eV, are the defaults of the DFT code.", "The remaining notes are on the crystal's structure and ground state.", "The crystal's relaxation moved far from the starting structure."]}, "run_times": {"this_property": ["r²SCAN single point (8 atoms, 441 k-points, spin-polarised): 25 s on 4 vCPUs (Intel Xeon).", "NumPy and SciPy, dipolar sum over the spin density: 3 s on 4 vCPUs (Intel Xeon).", "r²SCAN single point with force-theorem magnetic anisotropy, continued from the converged state, 2 runs (8 atoms, 441 k-points, spin-polarised): 5.4 min (3,528-point k-mesh for the non-self-consistent bands) and 13 min (11,907-point k-mesh for the non-self-consistent bands) on 4 vCPUs (Intel Xeon).", "Together these used 75 vCPU-minutes."]}}